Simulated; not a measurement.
{"material": "amorphous Ti₁O₁.₇₁N₀.₁₉ on InGaP₂", "family": "amorphous insulators on silicon, germanium and other cubic channels", "design": {"channel": "InGaP2", "host": "Ti", "guest": "Ti", "share": 0.5, "nitrogen": 0.1}, "what": "band alignment of amorphous Ti₁O₁.₇₁N₀.₁₉ and InGaP₂(001), as the mean of 10 stacks", "method": "A stack is periodic, with two abrupt interfaces on InGaP₂(001), and has no native oxide, interlayer or hydrogen. No fixed charge is added. Both of the channel's faces end in Ga and In. The insulator has just enough extra anions to take the electrons of the faces' cut bonds. The channel is an unstrained, ordered cell of eight atoms, and not a random alloy. The insulator was melted and quenched between the faces by the learned potential PET-MAD, with every mass set to 25 u, under restraints that keep the channel whole, its back bonds free of anions, the anions apart and the film unpolarised. Then r²SCAN relaxed it for up to about eight steps at one k-point, with the channel's inner planes held, and lined up the two sides by the potentials at their atoms. The insulator's edges are medians over 6 cells of the glass alone, which PET-MAD quenched and r²SCAN relaxed. They are from PBE0 with 1/ε∞ of exact exchange, in one snapshot of PET-MAD's zero-point and 300 K vibrations. The channel's edges are HSE06's at r²SCAN's lattice, with the valence edge raised as spin–orbit coupling raises r²SCAN's. The code is our DFT code, but for the channel's lattice and spin–orbit shift and the glass's ε∞, which are VASP's. VASP is version 6.6.1, in our patched build r9 for the channel, and our patched build r10 for the permittivity. Stacks and cells of the glass are tested by their structures, with limits of our own, and those that fail are left out of the means. A stack fails if no chain of bonds leads through its insulator, if it holds a molecule of N₂, or if it partly crystallised. A cell of the glass fails for either of the last two reasons, and also counts as partly crystallised if neighbouring cations' bond-order vectors q₆ overlap by over 0.5 on average. One with a bond between two anions is also run in r²SCAN on 2×2×2 k-points, and fails unless it has a gap of at least 0.5 eV there. Any that fail several tests are counted under only one. The method's own check against measurements was made without these tests. In 4 of the 6 cells of the glass that count, the conduction edge passes over a different number of empty levels in the snapshot than at rest, so its shift with the vibrations is partly a change of level. PET-MAD gives forces in two ways, as the gradient of its energy and by a quicker direct prediction, which needn't agree with it. The glass alone was quenched with the gradient. The stacks, and the glasses in the method's own check against measurements, were quenched with the direct forces. On average, the middles of the stacks' films are 92% as dense as the glass. The optical permittivity is from r²SCAN in VASP.", "check_against_measurements": {"summary": "This method failed its check, against internal photoemission from one group on 12 channels and photoemission from seven groups on silicon. Between channels, a change in the insulator's conduction edge over the channel's valence edge was 0.68 eV off (root mean square), where 0.5 was allowed and predicting no change gives 0.70. A change of insulator was 0.69 eV off for electrons, against 0.64, and 0.87 for holes, against 0.92. Without silica, both were about twice as far off as predicting no change. Against internal photoemission, the conduction edges of insulators other than silica lay 0.5 eV too low on silicon, on average, and 0.5 eV too high on germanium. Barriers for holes were 0.7 eV too high on average, and Al₂O₃'s and HfO₂'s on silicon 0.9 to 2.3 eV too high. Nine of the alloy channels weren't compared, SiGe among them. The channel's gap, which the barrier for electrons subtracts, is unchecked, as are the density, the permittivity and the bonds.", "properties": {}}, "caveats": ["The potential feels no long-range field, and it sets where the ions near the interface end up, and so the interface's dipole. Melting eight pairs again in r²SCAN moved their mean barriers by up to 0.7 eV, and the standard errors leave that out.", "A stack has a gap if r²SCAN gives it over 0.3 eV at its one k-point. The others are averaged in, and the mean is unsound if they are the majority.", "By our own rule, a cell is partly crystallised if its cations' strongest Bragg peak is over half a perfect crystal's. Glassy ones have 0.15 to 0.4 of it, and some lie between.", "The hybrid's gaps of these glasses can miss those of real films by about 2 eV either way. Silica's is 9.9 eV against a measured 8.9 (Afanas'ev and Stesmans, 2000)."], "percent_of_stacks_with_a_gap": 100.0, "channel_gap_ev": 1.741, "values": {"electron_barrier_ev": 0.478, "hole_barrier_ev": 1.926, "insulator_gap_ev": 4.145, "density_g_cm3": 3.338, "optical_permittivity": 4.99}, "standard_errors_of_sampling": {"electron_barrier_ev": 0.092, "hole_barrier_ev": 0.119, "insulator_gap_ev": 0.083, "density_g_cm3": 0.057, "optical_permittivity": 0.105}, "standard_deviation_between_stacks_ev": 0.269, "with_the_glass_edges_from": {"r2scan": {"electron_barrier_ev": -0.169, "hole_barrier_ev": 1.327}, "hse06": {"electron_barrier_ev": 0.332, "hole_barrier_ev": 1.834}, "dielectric_dependent_pbe0_at_rest": {"electron_barrier_ev": 0.527, "hole_barrier_ev": 1.961}}, "tests_of_the_structures": {"stacks": {"calculated": 10, "passed": 10}, "cells_of_the_glass": {"calculated": 6, "passed": 6}}, "definitions": "The barrier for holes is the channel's valence edge less the insulator's, and that for electrons is the insulator's conduction edge less the channel's. By our own rule, the glass's valence edge passes over one filled level for every 20 anions, which in oxides usually puts it 0.2 to 0.7 eV under the highest, and with nitrogen can put it further. Its conduction edge passes over up to as many empty levels that are spread over fewer than ten atoms.", "run_times": ["r²SCAN and HSE06 on the channel's crystal in our DFT code (8 atoms): 85 s on 16 vCPUs (Intel Xeon).", "melt and quench of the insulator on the channel with PET-MAD, 10 runs (233 atoms): 961 to 1,650 s each on 16 vCPUs (AMD EPYC).", "r²SCAN relaxation of the stack in our DFT code, 10 runs (233 atoms): 138 to 471 s each on 16 vCPUs (AMD EPYC, Intel Xeon).", "melt, quench and vibrations of the glass with PET-MAD, on its energy's gradient, 6 runs (105 atoms): 2,239 to 2,509 s each on 4 vCPUs (AMD EPYC).", "r²SCAN relaxation of the glass in our DFT code, 6 runs (105 atoms): 143 to 423 s each on 16 vCPUs (AMD EPYC).", "levels of the glass in our DFT code, once with HSE06 and twice with dielectric-dependent PBE0, 6 runs (105 atoms): 266 to 446 s each on 16 vCPUs (AMD EPYC, Intel Xeon)."]}